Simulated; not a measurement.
{"material": "amorphous Al₂O₃ on Si", "family": "amorphous oxides melted in DFT on cubic channels", "design": {"channel": "Si", "host": "Al", "guest": null, "share": 0.2, "nitrogen": 0}, "what": "one periodic stack of amorphous Al₂O₃ and Si(001), with two interfaces", "formula": "Al54O97Si88", "method": "A stack is periodic, with two abrupt interfaces on Si(001), and has no native oxide, interlayer, hydrogen or fixed charge. The insulator has just enough extra anions to take the electrons of the faces' cut bonds. The insulator was first melted and quenched between the faces by the learned potential PET-MAD. It was melted again by Langevin dynamics in r²SCAN (420 eV, Γ point, steps of 3 fs, every mass set to 25 u), for 3.6 ps at 4500 K, and cooled over 8.1 ps. The channel was held as the potential had left it, and its outer three planes were freed below 1100 K. Then r²SCAN relaxed it for up to about eight steps at one k-point, with the channel's inner planes held, and lined up the two sides by the potentials at their atoms. The insulator's edges are medians over 6 cells of the glass alone, which PET-MAD quenched and r²SCAN relaxed. They are from PBE0 with 1/ε∞ of exact exchange, in one snapshot of PET-MAD's zero-point and 300 K vibrations. The channel's edges are HSE06's at r²SCAN's lattice, with the valence edge raised as spin–orbit coupling raises r²SCAN's. The code is our DFT code, but for the channel's lattice and spin–orbit shift and the glass's ε∞, which are VASP's.", "check_against_measurements": {"summary": "This method failed its check, on eight pairs whose measured values were already known, all by internal photoemission in one group. The insulator's conduction edge over the channel's valence edge was 0.46 eV off about its mean miss (root mean square), where 0.35 was asked. The same stacks gave about 0.6 without the DFT melt, and one value for every pair would give 0.22. The edge lay 0.4 eV too low on silicon, on average, with ZrO₂'s 0.9 eV too low, and 0.4 eV too high on Ge and GaAs. Barriers for holes weren't scored. The channel's gap, which the barrier for electrons subtracts, is unchecked, as are the density, the permittivity and the bonds.", "properties": {}}, "caveats": ["The channel's faces keep much of the shape that the potential gave them. In trials, about three quarters of silicon's bonds to the insulator outlasted the DFT melt, and a third of Ge's and GaAs's. A silica-rich glass may melt only in part, as half or more of a silica layer's bonds outlasted it too.", "A stack has a gap if r²SCAN gives it over 0.3 eV at its one k-point. The others are averaged in, and the mean is unsound if they are the majority.", "By our own rule, a cell is partly crystallised if its cations' strongest Bragg peak is over half a perfect crystal's. Glassy ones have 0.15 to 0.4 of it, and some lie between.", "The hybrid's gaps of these glasses can miss those of real films by about 2 eV either way. Silica's is 9.9 eV against a measured 8.9 (Afanas'ev and Stesmans, 2000)."], "against_photoemission": "In this design's mean, the insulator's conduction edge over the channel's valence edge is 0.46 eV below the median of 4 series of measurements (whose values span 0.6 eV), and the barrier for holes is 1.09 eV above the median of 6 series of measurements (whose values span 1.0 eV). Without the DFT melt, the insulator's conduction edge over the channel's valence edge is 1.12 eV below the median of 4 series of measurements (whose values span 0.6 eV), and the barrier for holes is 1.76 eV above the median of 6 series of measurements (whose values span 1.0 eV).", "this_stack": {"electron_barrier_ev": 1.791, "hole_barrier_ev": null, "r2scan_gap_at_one_k_point_ev": 0.786}, "mean_of_all_stacks": {"electron_barrier_ev": 1.792, "hole_barrier_ev": null, "percent_with_a_gap": 70.0}, "partly_crystallised": false, "strongest_bragg_peak_of_the_cations": 0.209, "mean_atom_of_the_channel_faces": {"bonds_to_insulator_anions": 2.0, "bonds_to_insulator_cations": 0.0, "bonds_along_the_face": 0.0, "share_with_under_four_bonds": 0.0}, "largest_force_left_ev_angstrom": 0.031, "without_the_dft_melt": {"electron_barrier_ev": null, "hole_barrier_ev": null, "why_null": "On silicon, melts by this potential put the conduction edges of Al₂O₃, AlN and ZrO₂ 0.9 to 1.7 eV below those from internal photoemission, so such melts' barriers are left null where the cations are mostly Al or mostly Zr."}, "share_of_face_bonds_that_outlasted_the_dft_melt": 0.94, "share_of_insulator_bonds_that_outlasted_it": 0.14, "oxygen_oxygen_bonds": 0, "structure_from_learned_potential": {"lattice_angstrom": [[10.88, 0.0, 0.0], [0.0, 10.88, 0.0], [0.0, 0.0, 31.033]], "sites_fractional": [["Si", 0.9858, 0.9796, 0.4464], ["Si", 0.2813, 0.2768, 0.4429], ["Si", 0.9978, 0.4613, 0.4433], ["Si", 0.2772, 0.7569, 0.4386], ["Si", 0.4684, 0.976, 0.4372], ["Si", 0.7815, 0.2667, 0.4396], ["Si", 0.4789, 0.4955, 0.4433], ["Si", 0.7836, 0.7711, 0.4408], ["Si", 0.136, 0.3698, 0.3953], ["Si", 0.372, 0.1268, 0.3957], ["Si", 0.1269, 0.8726, 0.3996], ["Si", 0.3804, 0.6233, 0.3923], ["Si", 0.6297, 0.3811, 0.4005], ["Si", 0.8857, 0.1217, 0.397], ["Si", 0.6303, 0.8744, 0.3975], ["Si", 0.8911, 0.6227, 0.4003], ["Si", 0.004, 0.2488, 0.3515], ["Si", 0.2452, 0.0007, 0.3523], ["Si", 0.0056, 0.7494, 0.3528], ["Si", 0.25, 0.5014, 0.3503], ["Si", 0.5048, 0.2531, 0.3534], ["Si", 0.7517, 0.0029, 0.3525], ["Si", 0.506, 0.7524, 0.3509], ["Si", 0.7539, 0.504, 0.3541], ["Si", 0.125, 0.125, 0.3068], ["Si", 0.375, 0.375, 0.3068], ["Si", 0.125, 0.625, 0.3068], ["Si", 0.375, 0.875, 0.3068], ["Si", 0.625, 0.125, 0.3068], ["Si", 0.875, 0.375, 0.3068], ["Si", 0.625, 0.625, 0.3068], ["Si", 0.875, 0.875, 0.3068], ["Si", 0.0, 0.0, 0.2629], ["Si", 0.25, 0.25, 0.2629], ["Si", 0.0, 0.5, 0.2629], ["Si", 0.25, 0.75, 0.2629], ["Si", 0.5, 0.0, 0.2629], ["Si", 0.75, 0.25, 0.2629], ["Si", 0.5, 0.5, 0.2629], ["Si", 0.75, 0.75, 0.2629], ["Si", 0.125, 0.375, 0.2191], ["Si", 0.375, 0.125, 0.2191], ["Si", 0.125, 0.875, 0.2191], ["Si", 0.375, 0.625, 0.2191], ["Si", 0.625, 0.375, 0.2191], ["Si", 0.875, 0.125, 0.2191], ["Si", 0.625, 0.875, 0.2191], ["Si", 0.875, 0.625, 0.2191], ["Si", 0.0, 0.25, 0.1753], ["Si", 0.25, 0.0, 0.1753], ["Si", 0.0, 0.75, 0.1753], ["Si", 0.25, 0.5, 0.1753], ["Si", 0.5, 0.25, 0.1753], ["Si", 0.75, 0.0, 0.1753], ["Si", 0.5, 0.75, 0.1753], ["Si", 0.75, 0.5, 0.1753], ["Si", 0.125, 0.125, 0.1315], ["Si", 0.375, 0.375, 0.1315], ["Si", 0.125, 0.625, 0.1315], ["Si", 0.375, 0.875, 0.1315], ["Si", 0.625, 0.125, 0.1315], ["Si", 0.875, 0.375, 0.1315], ["Si", 0.625, 0.625, 0.1315], ["Si", 0.875, 0.875, 0.1315], ["Si", 0.0001, 0.0051, 0.0877], ["Si", 0.2457, 0.2535, 0.0857], ["Si", 0.0033, 0.5004, 0.0873], ["Si", 0.2514, 0.7474, 0.0865], ["Si", 0.501, 0.0038, 0.0888], ["Si", 0.7429, 0.2526, 0.0871], ["Si", 0.5007, 0.499, 0.0846], ["Si", 0.7464, 0.751, 0.0889], ["Si", 0.1268, 0.3858, 0.0388], ["Si", 0.3757, 0.1244, 0.0448], ["Si", 0.1301, 0.8815, 0.0452], ["Si", 0.3792, 0.6293, 0.0396], ["Si", 0.6217, 0.3696, 0.0378], ["Si", 0.8681, 0.1288, 0.045], ["Si", 0.6284, 0.8831, 0.0461], ["Si", 0.8737, 0.6276, 0.0467], ["Si", 0.9734, 0.271, 0.0033], ["Si", 0.2816, 0.9753, 0.0008], ["Si", 0.9789, 0.7783, 0.0073], ["Si", 0.2765, 0.4923, 0.9909], ["Si", 0.4676, 0.2612, 0.9953], ["Si", 0.7677, 0.9845, 0.9994], ["Si", 0.4968, 0.7759, 0.0012], ["Si", 0.7746, 0.4848, 0.0016], ["O", 0.2317, 0.5112, 0.8555], ["O", 0.1511, 0.9543, 0.814], ["Al", 0.3848, 0.2567, 0.7606], ["Al", 0.0758, 0.0413, 0.546], ["Al", 0.2535, 0.7621, 0.7388], ["O", 0.043, 0.0262, 0.4915], ["O", 0.984, 0.9158, 0.5706], ["Al", 0.9517, 0.4468, 0.7622], ["O", 0.7914, 0.6751, 0.8119], ["Al", 0.9308, 0.2735, 0.5951], ["Al", 0.7004, 0.6798, 0.9282], ["O", 0.9686, 0.4328, 0.5963], ["O", 0.3621, 0.0351, 0.658], ["O", 0.6037, 0.6582, 0.5667], ["Al", 0.5814, 0.2944, 0.8851], ["O", 0.3709, 0.7077, 0.8758], ["O", 0.7611, 0.1855, 0.7364], ["O", 0.2185, 0.267, 0.9096], ["O", 0.2177, 0.197, 0.7608], ["Al", 0.7536, 0.2148, 0.6796], ["O", 0.6784, 0.3561, 0.6934], ["Al", 0.8265, 0.7021, 0.7572], ["Al", 0.1343, 0.325, 0.5254], ["Al", 0.8944, 0.5641, 0.623], ["O", 0.7009, 0.2973, 0.9213], ["O", 0.3737, 0.3778, 0.9889], ["Al", 0.1927, 0.5119, 0.7979], ["O", 0.8764, 0.3799, 0.9819], ["Al", 0.3546, 0.3834, 0.6006], ["O", 0.5806, 0.8486, 0.5297], ["O", 0.6773, 0.7063, 0.7307], ["O", 0.3047, 0.3485, 0.7048], ["O", 0.734, 0.5211, 0.6298], ["Al", 0.3228, 0.1423, 0.9236], ["O", 0.7488, 0.5361, 0.9512], ["O", 0.582, 0.7842, 0.6439], ["O", 0.0988, 0.7867, 0.7119], ["Al", 0.5085, 0.0536, 0.6836], ["O", 0.2773, 0.4892, 0.6352], ["O", 0.7092, 0.0264, 0.9541], ["O", 0.5071, 0.577, 0.4862], ["Al", 0.0803, 0.6155, 0.7061], ["O", 0.6771, 0.4031, 0.5438], ["Al", 0.5253, 0.9992, 0.5308], ["O", 0.5762, 0.1383, 0.8683], ["O", 0.9272, 0.5927, 0.7336], ["O", 0.7357, 0.2039, 0.4837], ["Al", 0.2256, 0.6561, 0.8881], ["O", 0.2399, 0.046, 0.9574], ["O", 0.8683, 0.8885, 0.4554], ["Al", 0.345, 0.0535, 0.6013], ["O", 0.3827, 0.3836, 0.4567], ["O", 0.5177, 0.9332, 0.8941], ["Al", 0.0539, 0.8188, 0.7996], ["O", 0.9973, 0.963, 0.652], ["O", 0.9824, 0.2926, 0.7423], ["Al", 0.46, 0.8912, 0.7608], ["Al", 0.018, 0.1103, 0.6724], ["Al", 0.4838, 0.4245, 0.8169], ["O", 0.0427, 0.0683, 0.885], ["O", 0.9558, 0.8463, 0.8457], ["O", 0.5353, 0.3162, 0.7742], ["O", 0.5656, 0.5594, 0.7951], ["O", 0.4614, 0.1995, 0.9461], ["Al", 0.9952, 0.7562, 0.5578], ["Al", 0.5949, 0.6938, 0.5096], ["O", 0.1677, 0.6961, 0.7884], ["O", 0.9045, 0.118, 0.8121], ["Al", 0.1333, 0.5125, 0.6045], ["O", 0.1534, 0.8196, 0.8963], ["O", 0.9246, 0.8328, 0.762], ["Al", 0.9089, 0.1548, 0.7598], ["O", 0.0403, 0.7168, 0.9659], ["Al", 0.0058, 0.7505, 0.9124], ["Al", 0.1446, 0.3061, 0.7255], ["Al", 0.1724, 0.9659, 0.8732], ["O", 0.2618, 0.5244, 0.9377], ["Al", 0.6815, 0.3255, 0.7523], ["Al", 0.1174, 0.6187, 0.509], ["Al", 0.7923, 0.7878, 0.8571], ["O", 0.4978, 0.533, 0.699], ["O", 0.8885, 0.3653, 0.4558], ["O", 0.5844, 0.7253, 0.9629], ["Al", 0.2505, 0.048, 0.7806], ["O", 0.5954, 0.1328, 0.5543], ["O", 0.0749, 0.4628, 0.4941], ["Al", 0.2904, 0.4099, 0.8947], ["O", 0.8759, 0.8803, 0.9919], ["Al", 0.9679, 0.8896, 0.7069], ["Al", 0.6875, 0.0856, 0.5981], ["Al", 0.498, 0.793, 0.8663], ["Al", 0.5375, 0.6272, 0.7455], ["O", 0.644, 0.116, 0.6537], ["Al", 0.8838, 0.8811, 0.6192], ["O", 0.9017, 0.2145, 0.6525], ["O", 0.7345, 0.9317, 0.5989], ["O", 0.1489, 0.2021, 0.677], ["O", 0.251, 0.6275, 0.7059], ["O", 0.7286, 0.7, 0.4815], ["Al", 0.6958, 0.2507, 0.5338], ["O", 0.6422, 0.7169, 0.8751], ["O", 0.8938, 0.7176, 0.6022], ["O", 0.3796, 0.8608, 0.4534], ["O", 0.7924, 0.2036, 0.5803], ["O", 0.7675, 0.9559, 0.868], ["O", 0.3968, 0.1075, 0.7979], ["O", 0.5661, 0.9356, 0.7181], ["O", 0.493, 0.8913, 0.8164], ["Al", 0.9149, 0.0122, 0.8517], ["O", 0.2147, 0.2409, 0.4882], ["O", 0.0311, 0.469, 0.8121], ["O", 0.0409, 0.214, 0.5579], ["Al", 0.7208, 0.521, 0.8243], ["O", 0.019, 0.1895, 0.9637], ["O", 0.9754, 0.3528, 0.8986], ["Al", 0.3342, 0.5029, 0.6883], ["O", 0.7873, 0.4288, 0.7776], ["O", 0.1198, 0.6387, 0.5684], ["O", 0.3339, 0.4172, 0.7887], ["O", 0.0572, 0.6166, 0.8874], ["O", 0.3011, 0.9246, 0.7474], ["O", 0.4221, 0.7363, 0.7494], ["O", 0.8422, 0.7494, 0.9113], ["O", 0.2183, 0.0345, 0.5706], ["O", 0.2211, 0.4044, 0.566], ["Al", 0.8171, 0.4011, 0.9182], ["O", 0.8258, 0.5046, 0.8709], ["Al", 0.6509, 0.0216, 0.9021], ["Al", 0.9869, 0.4878, 0.8652], ["O", 0.3125, 0.051, 0.8757], ["Al", 0.3168, 0.1979, 0.6726], ["O", 0.6289, 0.4009, 0.8453], ["O", 0.4299, 0.3611, 0.8729], ["O", 0.5131, 0.438, 0.6141], ["O", 0.12, 0.4696, 0.7406], ["O", 0.4924, 0.0521, 0.4811], ["Al", 0.6335, 0.5074, 0.5804], ["Al", 0.6052, 0.4683, 0.6618], ["O", 0.9888, 0.7099, 0.5058], ["O", 0.3561, 0.2285, 0.6168], ["O", 0.9821, 0.0504, 0.7248], ["O", 0.3857, 0.8714, 0.9872], ["Al", 0.5928, 0.8219, 0.589], ["O", 0.2382, 0.6783, 0.4808], ["O", 0.8235, 0.8459, 0.6797], ["Al", 0.06, 0.2178, 0.9116], ["Al", 0.4603, 0.0363, 0.8466], ["Al", 0.664, 0.8212, 0.6885], ["O", 0.4418, 0.1744, 0.7125], ["O", 0.0377, 0.5685, 0.6533], ["O", 0.4728, 0.9629, 0.5852]]}, "structure_after_r2scan_melt": {"lattice_angstrom": [[10.88, 0.0, 0.0], [0.0, 10.88, 0.0], [0.0, 0.0, 31.033]], "sites_fractional": [["Si", 0.9722, 0.0009, 0.4433], ["Si", 0.2762, 0.288, 0.4414], ["Si", 0.9829, 0.4831, 0.4379], ["Si", 0.2711, 0.7723, 0.4389], ["Si", 0.4811, 0.9848, 0.4411], ["Si", 0.7664, 0.2798, 0.4409], ["Si", 0.4725, 0.5081, 0.4393], ["Si", 0.775, 0.7852, 0.4409], ["Si", 0.1265, 0.3778, 0.3945], ["Si", 0.3793, 0.1358, 0.3984], ["Si", 0.1206, 0.885, 0.4], ["Si", 0.3694, 0.6357, 0.3902], ["Si", 0.6227, 0.392, 0.3995], ["Si", 0.8655, 0.1317, 0.396], ["Si", 0.6262, 0.8808, 0.3968], ["Si", 0.8784, 0.6338, 0.3972], ["Si", 0.0022, 0.2503, 0.352], ["Si", 0.2517, 0.0045, 0.3542], ["Si", 0.0048, 0.7574, 0.3523], ["Si", 0.2474, 0.5019, 0.35], ["Si", 0.5047, 0.2558, 0.3524], ["Si", 0.7489, 0.0015, 0.3513], ["Si", 0.5067, 0.7532, 0.3497], ["Si", 0.7533, 0.5054, 0.353], ["Si", 0.125, 0.125, 0.3068], ["Si", 0.375, 0.375, 0.3068], ["Si", 0.125, 0.625, 0.3068], ["Si", 0.375, 0.875, 0.3068], ["Si", 0.625, 0.125, 0.3068], ["Si", 0.875, 0.375, 0.3068], ["Si", 0.625, 0.625, 0.3068], ["Si", 0.875, 0.875, 0.3068], ["Si", 0.0, 0.0, 0.2629], ["Si", 0.25, 0.25, 0.2629], ["Si", 0.0, 0.5, 0.2629], ["Si", 0.25, 0.75, 0.2629], ["Si", 0.5, 0.0, 0.2629], ["Si", 0.75, 0.25, 0.2629], ["Si", 0.5, 0.5, 0.2629], ["Si", 0.75, 0.75, 0.2629], ["Si", 0.125, 0.375, 0.2191], ["Si", 0.375, 0.125, 0.2191], ["Si", 0.125, 0.875, 0.2191], ["Si", 0.375, 0.625, 0.2191], ["Si", 0.625, 0.375, 0.2191], ["Si", 0.875, 0.125, 0.2191], ["Si", 0.625, 0.875, 0.2191], ["Si", 0.875, 0.625, 0.2191], ["Si", 0.0, 0.25, 0.1753], ["Si", 0.25, 0.0, 0.1753], ["Si", 0.0, 0.75, 0.1753], ["Si", 0.25, 0.5, 0.1753], ["Si", 0.5, 0.25, 0.1753], ["Si", 0.75, 0.0, 0.1753], ["Si", 0.5, 0.75, 0.1753], ["Si", 0.75, 0.5, 0.1753], ["Si", 0.125, 0.125, 0.1315], ["Si", 0.375, 0.375, 0.1315], ["Si", 0.125, 0.625, 0.1315], ["Si", 0.375, 0.875, 0.1315], ["Si", 0.625, 0.125, 0.1315], ["Si", 0.875, 0.375, 0.1315], ["Si", 0.625, 0.625, 0.1315], ["Si", 0.875, 0.875, 0.1315], ["Si", 0.0039, 0.9969, 0.0889], ["Si", 0.2495, 0.2454, 0.0862], ["Si", 0.0048, 0.4944, 0.085], ["Si", 0.2523, 0.7449, 0.0865], ["Si", 0.5032, 0.9965, 0.0858], ["Si", 0.7514, 0.2448, 0.0874], ["Si", 0.5015, 0.5027, 0.0868], ["Si", 0.7472, 0.7481, 0.0855], ["Si", 0.1316, 0.3696, 0.0383], ["Si", 0.3766, 0.1187, 0.0417], ["Si", 0.1301, 0.8771, 0.0434], ["Si", 0.3704, 0.6187, 0.0403], ["Si", 0.6236, 0.3707, 0.045], ["Si", 0.8774, 0.1124, 0.0438], ["Si", 0.6183, 0.8655, 0.0384], ["Si", 0.8763, 0.6199, 0.041], ["Si", 0.9808, 0.255, 0.0022], ["Si", 0.274, 0.9784, 0.9969], ["Si", 0.9958, 0.7639, 0.001], ["Si", 0.2848, 0.4677, 0.9919], ["Si", 0.4922, 0.2593, 0.0009], ["Si", 0.7715, 0.9709, 1.0], ["Si", 0.4647, 0.7585, 0.9946], ["Si", 0.7713, 0.4625, 0.9984], ["O", 0.0246, 0.3256, 0.8588], ["O", 0.1333, 0.9694, 0.6345], ["Al", 0.2582, 0.0725, 0.6102], ["Al", 0.0788, 0.4679, 0.5341], ["Al", 0.9167, 0.4245, 0.8316], ["O", 0.0168, 0.0757, 0.4866], ["O", 0.9891, 0.849, 0.5704], ["Al", 0.5077, 0.8805, 0.7661], ["O", 0.7536, 0.8793, 0.8777], ["Al", 0.3335, 0.4713, 0.5841], ["Al", 0.7812, 0.7053, 0.8667], ["O", 0.0272, 0.5661, 0.5736], ["O", 0.0881, 0.6089, 0.7159], ["O", 0.6502, 0.6156, 0.5672], ["Al", 0.3521, 0.9161, 0.9055], ["O", 0.1217, 0.6023, 0.8699], ["O", 0.354, 0.9391, 0.7912], ["O", 0.8893, 0.7233, 0.911], ["O", 0.6162, 0.3133, 0.7326], ["Al", 0.8453, 0.3856, 0.6659], ["O", 0.656, 0.7756, 0.645], ["Al", 0.0842, 0.9443, 0.8541], ["Al", 0.6492, 0.4745, 0.5964], ["Al", 0.0261, 0.4678, 0.7391], ["O", 0.8394, 0.5448, 0.8591], ["O", 0.3905, 0.3603, 0.9845], ["Al", 0.2307, 0.6857, 0.7333], ["O", 0.8673, 0.3455, 0.9897], ["Al", 0.489, 0.2148, 0.5887], ["O", 0.5379, 0.8243, 0.5552], ["O", 0.3792, 0.6065, 0.7201], ["O", 0.8077, 0.6736, 0.7068], ["O", 0.9904, 0.1047, 0.6857], ["Al", 0.7137, 0.4852, 0.8961], ["O", 0.7144, 0.4937, 0.9523], ["O", 0.0181, 0.5043, 0.7951], ["O", 0.584, 0.9673, 0.8092], ["Al", 0.9936, 0.7065, 0.5919], ["O", 0.4806, 0.8825, 0.7086], ["O", 0.7346, 0.0022, 0.9487], ["O", 0.489, 0.5868, 0.4884], ["Al", 0.9645, 0.7209, 0.7077], ["O", 0.8043, 0.3254, 0.574], ["Al", 0.5161, 0.9946, 0.5454], ["O", 0.0969, 0.9812, 0.7971], ["O", 0.4908, 0.127, 0.7276], ["O", 0.7126, 0.2396, 0.4879], ["Al", 0.8598, 0.8837, 0.92], ["O", 0.8055, 0.3317, 0.893], ["O", 0.8747, 0.8901, 0.4564], ["Al", 0.8416, 0.1056, 0.6596], ["O", 0.3665, 0.4071, 0.4548], ["O", 0.4871, 0.2273, 0.8152], ["Al", 0.0636, 0.6622, 0.816], ["O", 0.3582, 0.0138, 0.6541], ["O", 0.2237, 0.2037, 0.6509], ["Al", 0.2343, 0.0477, 0.7789], ["Al", 0.4096, 0.5936, 0.6628], ["Al", 0.4627, 0.2834, 0.7576], ["O", 0.9935, 0.965, 0.9057], ["O", 0.6577, 0.136, 0.8699], ["O", 0.8467, 0.9755, 0.7946], ["O", 0.9812, 0.3252, 0.64], ["O", 0.5604, 0.1909, 0.9612], ["Al", 0.1062, 0.9742, 0.692], ["Al", 0.6, 0.6921, 0.5193], ["O", 0.9989, 0.8771, 0.7182], ["O", 0.001, 0.4756, 0.9329], ["Al", 0.3448, 0.3251, 0.6534], ["O", 0.228, 0.0296, 0.9495], ["O", 0.2214, 0.0595, 0.7216], ["Al", 0.0808, 0.2442, 0.6782], ["O", 0.0767, 0.7199, 0.9604], ["Al", 0.7309, 0.9067, 0.8225], ["Al", 0.1717, 0.248, 0.8434], ["Al", 0.0913, 0.0832, 0.9244], ["O", 0.2503, 0.5178, 0.9442], ["Al", 0.4866, 0.5857, 0.7665], ["Al", 0.3386, 0.6008, 0.5154], ["Al", 0.7066, 0.2809, 0.8521], ["O", 0.6538, 0.5595, 0.7606], ["O", 0.879, 0.3772, 0.4491], ["O", 0.4965, 0.6852, 0.9527], ["Al", 0.3522, 0.1309, 0.6963], ["O", 0.9335, 0.7102, 0.6441], ["O", 0.0453, 0.5157, 0.4825], ["Al", 0.9586, 0.3372, 0.9135], ["O", 0.8844, 0.8713, 0.9823], ["Al", 0.9436, 0.2629, 0.5882], ["Al", 0.1132, 0.1727, 0.5165], ["Al", 0.4945, 0.6618, 0.8968], ["Al", 0.332, 0.8025, 0.8243], ["O", 0.5428, 0.5501, 0.6347], ["Al", 0.6379, 0.8824, 0.6894], ["O", 0.7738, 0.5054, 0.6357], ["O", 0.2419, 0.4831, 0.5377], ["O", 0.5015, 0.231, 0.6484], ["O", 0.213, 0.7062, 0.7911], ["O", 0.7106, 0.7283, 0.4831], ["Al", 0.6927, 0.2514, 0.5428], ["O", 0.9351, 0.7156, 0.7681], ["O", 0.6992, 0.0306, 0.6768], ["O", 0.376, 0.8775, 0.4467], ["O", 0.3544, 0.3139, 0.5929], ["O", 0.4419, 0.4381, 0.7871], ["O", 0.4244, 0.7922, 0.8755], ["O", 0.8638, 0.432, 0.722], ["O", 0.5971, 0.3916, 0.8667], ["Al", 0.608, 0.0887, 0.9228], ["O", 0.2283, 0.2305, 0.4859], ["O", 0.3562, 0.3005, 0.7103], ["O", 0.6131, 0.1205, 0.564], ["Al", 0.7262, 0.4128, 0.7551], ["O", 0.4592, 0.731, 0.7903], ["O", 0.0159, 0.2124, 0.9491], ["Al", 0.3615, 0.864, 0.6732], ["O", 0.6456, 0.6312, 0.8869], ["O", 0.3049, 0.4868, 0.6425], ["O", 0.2438, 0.1957, 0.7978], ["O", 0.0057, 0.8059, 0.836], ["O", 0.7617, 0.2462, 0.6695], ["O", 0.6646, 0.8326, 0.7431], ["O", 0.4023, 0.5462, 0.8711], ["O", 0.1421, 0.0876, 0.5665], ["O", 0.4066, 0.6141, 0.5672], ["Al", 0.0195, 0.6259, 0.9177], ["O", 0.2804, 0.3592, 0.8627], ["Al", 0.2494, 0.5065, 0.8889], ["Al", 0.9667, 0.8828, 0.7803], ["O", 0.4672, 0.0284, 0.894], ["Al", 0.6109, 0.1902, 0.6906], ["O", 0.1409, 0.1147, 0.8732], ["O", 0.2343, 0.8906, 0.8672], ["O", 0.7321, 0.7446, 0.8146], ["O", 0.787, 0.3431, 0.8047], ["O", 0.5223, 0.0145, 0.4905], ["Al", 0.774, 0.6641, 0.6521], ["Al", 0.7551, 0.703, 0.7607], ["O", 0.3949, 0.0753, 0.5743], ["O", 0.5773, 0.3504, 0.5698], ["O", 0.0968, 0.3422, 0.7194], ["O", 0.3722, 0.8757, 0.9729], ["Al", 0.0284, 0.9889, 0.5902], ["O", 0.2545, 0.6989, 0.4837], ["O", 0.4075, 0.7442, 0.6392], ["Al", 0.4435, 0.3943, 0.8439], ["Al", 0.5208, 0.0845, 0.8402], ["Al", 0.5312, 0.7077, 0.6007], ["O", 0.2276, 0.8172, 0.7005], ["O", 0.0457, 0.3037, 0.5448], ["O", 0.9122, 0.1005, 0.6054]]}, "structure_after_r2scan": {"lattice_angstrom": [[10.88, 0.0, 0.0], [0.0, 10.88, 0.0], [0.0, 0.0, 31.033]], "sites_fractional": [["Si", 0.9736, 0.9957, 0.4438], ["Si", 0.2773, 0.2832, 0.4407], ["Si", 0.9804, 0.4774, 0.4383], ["Si", 0.2703, 0.7699, 0.4384], ["Si", 0.4791, 0.9806, 0.4416], ["Si", 0.763, 0.278, 0.4413], ["Si", 0.4719, 0.5041, 0.4393], ["Si", 0.7731, 0.783, 0.4405], ["Si", 0.1264, 0.3753, 0.3953], ["Si", 0.3804, 0.1331, 0.3986], ["Si", 0.1199, 0.8836, 0.4003], ["Si", 0.3699, 0.6332, 0.3913], ["Si", 0.6227, 0.3885, 0.3988], ["Si", 0.8674, 0.1304, 0.3971], ["Si", 0.6264, 0.8816, 0.3964], ["Si", 0.8778, 0.6324, 0.3982], ["Si", 0.0001, 0.2482, 0.3517], ["Si", 0.2505, 0.0045, 0.3538], ["Si", 0.0037, 0.7537, 0.3527], ["Si", 0.2479, 0.4999, 0.35], ["Si", 0.5038, 0.2547, 0.3526], ["Si", 0.7497, 0.0034, 0.3511], ["Si", 0.5052, 0.7538, 0.3506], ["Si", 0.7515, 0.5068, 0.3526], ["Si", 0.125, 0.125, 0.3068], ["Si", 0.375, 0.375, 0.3068], ["Si", 0.125, 0.625, 0.3068], ["Si", 0.375, 0.875, 0.3068], ["Si", 0.625, 0.125, 0.3068], ["Si", 0.875, 0.375, 0.3068], ["Si", 0.625, 0.625, 0.3068], ["Si", 0.875, 0.875, 0.3068], ["Si", 0.0, 0.0, 0.2629], ["Si", 0.25, 0.25, 0.2629], ["Si", 0.0, 0.5, 0.2629], ["Si", 0.25, 0.75, 0.2629], ["Si", 0.5, 0.0, 0.2629], ["Si", 0.75, 0.25, 0.2629], ["Si", 0.5, 0.5, 0.2629], ["Si", 0.75, 0.75, 0.2629], ["Si", 0.125, 0.375, 0.2191], ["Si", 0.375, 0.125, 0.2191], ["Si", 0.125, 0.875, 0.2191], ["Si", 0.375, 0.625, 0.2191], ["Si", 0.625, 0.375, 0.2191], ["Si", 0.875, 0.125, 0.2191], ["Si", 0.625, 0.875, 0.2191], ["Si", 0.875, 0.625, 0.2191], ["Si", 0.0, 0.25, 0.1753], ["Si", 0.25, 0.0, 0.1753], ["Si", 0.0, 0.75, 0.1753], ["Si", 0.25, 0.5, 0.1753], ["Si", 0.5, 0.25, 0.1753], ["Si", 0.75, 0.0, 0.1753], ["Si", 0.5, 0.75, 0.1753], ["Si", 0.75, 0.5, 0.1753], ["Si", 0.125, 0.125, 0.1315], ["Si", 0.375, 0.375, 0.1315], ["Si", 0.125, 0.625, 0.1315], ["Si", 0.375, 0.875, 0.1315], ["Si", 0.625, 0.125, 0.1315], ["Si", 0.875, 0.375, 0.1315], ["Si", 0.625, 0.625, 0.1315], ["Si", 0.875, 0.875, 0.1315], ["Si", 0.0043, 0.9982, 0.088], ["Si", 0.2498, 0.246, 0.0855], ["Si", 0.0041, 0.4982, 0.0849], ["Si", 0.2502, 0.7457, 0.087], ["Si", 0.5034, 0.996, 0.0861], ["Si", 0.7503, 0.2465, 0.0872], ["Si", 0.5, 0.5023, 0.0864], ["Si", 0.7498, 0.7436, 0.0851], ["Si", 0.1311, 0.3721, 0.0382], ["Si", 0.3782, 0.1191, 0.0416], ["Si", 0.1286, 0.8749, 0.0433], ["Si", 0.367, 0.6195, 0.0402], ["Si", 0.6245, 0.372, 0.044], ["Si", 0.8748, 0.1138, 0.0433], ["Si", 0.6184, 0.8637, 0.039], ["Si", 0.8742, 0.6172, 0.0393], ["Si", 0.9785, 0.2588, 0.0012], ["Si", 0.2729, 0.9755, 0.9972], ["Si", 0.9918, 0.7636, 0.0009], ["Si", 0.2826, 0.4673, 0.9917], ["Si", 0.4908, 0.2596, 0.9995], ["Si", 0.7699, 0.9691, 0.9997], ["Si", 0.4666, 0.7592, 0.994], ["Si", 0.7676, 0.463, 0.9973], ["O", 0.0272, 0.3262, 0.8579], ["O", 0.1341, 0.9638, 0.6354], ["Al", 0.2583, 0.0668, 0.6106], ["Al", 0.0781, 0.4609, 0.5343], ["Al", 0.9144, 0.4229, 0.8314], ["O", 0.0213, 0.0678, 0.4866], ["O", 0.9937, 0.8405, 0.5713], ["Al", 0.5077, 0.8778, 0.7669], ["O", 0.7487, 0.8779, 0.8778], ["Al", 0.3285, 0.4717, 0.5852], ["Al", 0.778, 0.704, 0.8665], ["O", 0.0252, 0.558, 0.5745], ["O", 0.0875, 0.6052, 0.717], ["O", 0.6463, 0.6176, 0.5676], ["Al", 0.3509, 0.9147, 0.906], ["O", 0.1209, 0.602, 0.8706], ["O", 0.3551, 0.9388, 0.7914], ["O", 0.8866, 0.7228, 0.9102], ["O", 0.615, 0.3121, 0.7328], ["Al", 0.8427, 0.3796, 0.6649], ["O", 0.6542, 0.7693, 0.6443], ["Al", 0.0839, 0.9437, 0.8542], ["Al", 0.6428, 0.477, 0.5977], ["Al", 0.0218, 0.4636, 0.7386], ["O", 0.8399, 0.545, 0.858], ["O", 0.3879, 0.3605, 0.9834], ["Al", 0.2274, 0.6823, 0.7345], ["O", 0.8622, 0.3455, 0.9886], ["Al", 0.4899, 0.2125, 0.5902], ["O", 0.5353, 0.8233, 0.5545], ["O", 0.376, 0.6063, 0.7206], ["O", 0.8051, 0.6699, 0.7071], ["O", 0.9915, 0.1011, 0.6868], ["Al", 0.7133, 0.4833, 0.8956], ["O", 0.7112, 0.4951, 0.9515], ["O", 0.0136, 0.5016, 0.7946], ["O", 0.5828, 0.9667, 0.8091], ["Al", 0.9938, 0.699, 0.5931], ["O", 0.4801, 0.8786, 0.7089], ["O", 0.7299, 0.0042, 0.949], ["O", 0.4868, 0.5873, 0.4876], ["Al", 0.9631, 0.7171, 0.7083], ["O", 0.8092, 0.3148, 0.5722], ["Al", 0.515, 0.9929, 0.5454], ["O", 0.0971, 0.9783, 0.7969], ["O", 0.4912, 0.1212, 0.7293], ["O", 0.7089, 0.239, 0.4877], ["Al", 0.8575, 0.8838, 0.9194], ["O", 0.8079, 0.3322, 0.8894], ["O", 0.8734, 0.8872, 0.4566], ["Al", 0.8444, 0.1005, 0.66], ["O", 0.3713, 0.3989, 0.4549], ["O", 0.4924, 0.2294, 0.8158], ["Al", 0.0595, 0.6598, 0.8166], ["O", 0.3579, 0.0107, 0.6542], ["O", 0.2244, 0.2025, 0.6502], ["Al", 0.2326, 0.0461, 0.7791], ["Al", 0.403, 0.5914, 0.6642], ["Al", 0.4618, 0.2799, 0.7578], ["O", 0.991, 0.9684, 0.9054], ["O", 0.6574, 0.1349, 0.8695], ["O", 0.8474, 0.9763, 0.7944], ["O", 0.9799, 0.3189, 0.6408], ["O", 0.5578, 0.1925, 0.9593], ["Al", 0.1065, 0.9667, 0.6926], ["Al", 0.5965, 0.6929, 0.5196], ["O", 0.9974, 0.8746, 0.7191], ["O", 0.9929, 0.4761, 0.9326], ["Al", 0.3467, 0.3229, 0.6533], ["O", 0.2214, 0.024, 0.9498], ["O", 0.2197, 0.0569, 0.7222], ["Al", 0.0815, 0.2383, 0.679], ["O", 0.0734, 0.7157, 0.9612], ["Al", 0.7312, 0.9092, 0.822], ["Al", 0.1733, 0.2487, 0.8435], ["Al", 0.0903, 0.0842, 0.9242], ["O", 0.2468, 0.5144, 0.9443], ["Al", 0.4847, 0.5835, 0.7668], ["Al", 0.3338, 0.6, 0.5148], ["Al", 0.6987, 0.2805, 0.8499], ["O", 0.6502, 0.5599, 0.7603], ["O", 0.8747, 0.3753, 0.4498], ["O", 0.4992, 0.6852, 0.9515], ["Al", 0.353, 0.1252, 0.6969], ["O", 0.9335, 0.7047, 0.6454], ["O", 0.0393, 0.5123, 0.4839], ["Al", 0.9575, 0.3378, 0.9118], ["O", 0.8817, 0.8695, 0.9809], ["Al", 0.9458, 0.2565, 0.5881], ["Al", 0.1166, 0.1639, 0.5174], ["Al", 0.4934, 0.6614, 0.896], ["Al", 0.3282, 0.8002, 0.8245], ["O", 0.5342, 0.5459, 0.6354], ["Al", 0.6366, 0.8769, 0.6896], ["O", 0.7675, 0.5001, 0.6365], ["O", 0.2409, 0.48, 0.5373], ["O", 0.4996, 0.223, 0.6491], ["O", 0.2091, 0.7035, 0.7919], ["O", 0.7057, 0.7282, 0.4828], ["Al", 0.6919, 0.2497, 0.5428], ["O", 0.9311, 0.7156, 0.7688], ["O", 0.7027, 0.025, 0.6779], ["O", 0.3744, 0.8742, 0.4482], ["O", 0.3601, 0.3166, 0.5941], ["O", 0.4413, 0.4374, 0.7869], ["O", 0.4238, 0.7931, 0.8753], ["O", 0.861, 0.4296, 0.7205], ["O", 0.5932, 0.3931, 0.8671], ["Al", 0.6072, 0.087, 0.9219], ["O", 0.2291, 0.2252, 0.4853], ["O", 0.358, 0.2951, 0.7105], ["O", 0.6125, 0.1188, 0.5643], ["Al", 0.7248, 0.4119, 0.7544], ["O", 0.4559, 0.7295, 0.7902], ["O", 0.0165, 0.2147, 0.9484], ["Al", 0.3576, 0.8614, 0.6738], ["O", 0.644, 0.6299, 0.8849], ["O", 0.2991, 0.4831, 0.6431], ["O", 0.246, 0.1943, 0.7979], ["O", 0.0061, 0.8055, 0.8358], ["O", 0.7601, 0.2405, 0.6683], ["O", 0.6651, 0.8298, 0.7433], ["O", 0.4001, 0.5473, 0.871], ["O", 0.1444, 0.0776, 0.5658], ["O", 0.4018, 0.6122, 0.5675], ["Al", 0.0178, 0.6258, 0.9179], ["O", 0.2815, 0.3588, 0.8636], ["Al", 0.2487, 0.5066, 0.8883], ["Al", 0.9681, 0.8826, 0.7802], ["O", 0.465, 0.0318, 0.8942], ["Al", 0.6117, 0.1839, 0.6917], ["O", 0.1394, 0.1132, 0.8724], ["O", 0.2316, 0.8857, 0.8674], ["O", 0.7332, 0.746, 0.8144], ["O", 0.7839, 0.3466, 0.8041], ["O", 0.5209, 0.0126, 0.49], ["Al", 0.7745, 0.6595, 0.6528], ["Al", 0.7535, 0.7003, 0.761], ["O", 0.3941, 0.0726, 0.5756], ["O", 0.581, 0.3497, 0.5697], ["O", 0.0948, 0.3371, 0.7208], ["O", 0.3738, 0.8763, 0.971], ["Al", 0.0307, 0.9818, 0.5908], ["O", 0.2493, 0.7008, 0.4845], ["O", 0.4016, 0.7405, 0.6398], ["Al", 0.4406, 0.3952, 0.8434], ["Al", 0.5193, 0.084, 0.8404], ["Al", 0.5261, 0.7057, 0.6008], ["O", 0.2261, 0.8149, 0.7018], ["O", 0.0504, 0.2967, 0.546], ["O", 0.9141, 0.0947, 0.6055]]}, "definitions": "The barrier for holes is the channel's valence edge less the insulator's, and that for electrons is the insulator's conduction edge less the channel's. By our own rule, the glass's valence edge passes over one filled level for every 20 anions, which in oxides usually puts it 0.2 to 0.7 eV under the highest, and with nitrogen can put it further. Its conduction edge passes over up to as many empty levels that are spread over fewer than ten atoms.", "notes_on_the_results": {"why_null": "The main method's barriers for holes are left null, as their mean misses the measurements on this pair by over 1 eV. So are any other method's that miss by as much, and any estimate that is made from them."}, "run_times": ["r²SCAN and HSE06 on the channel's crystal in our DFT code (8 atoms): 26 s on 16 vCPUs (Intel Xeon).", "melt, quench and vibrations of the glass with PET-MAD, 6 runs (125 atoms): 1,840 to 2,189 s each on 4 vCPUs (Intel Xeon).", "r²SCAN relaxation of the glass in our DFT code, 6 runs (125 atoms): 111 to 282 s each on 16 vCPUs (AMD EPYC, Intel Xeon).", "levels of the glass in our DFT code, once with HSE06 and twice with dielectric-dependent PBE0, 6 runs (125 atoms): 141 to 354 s each on 16 vCPUs (AMD EPYC, Intel Xeon).", "melt and quench of the insulator on the channel with PET-MAD, 10 runs (239 atoms): 743 to 2,150 s each on 16 vCPUs (AMD EPYC, Intel Xeon).", "r²SCAN dynamics of the stack in our DFT code, 390 runs (239 atoms): 314 to 3,130 s each on 16 vCPUs (AMD EPYC, Intel Xeon).", "r²SCAN relaxation of the stack in our DFT code, 20 runs (239 atoms): 70 to 174 s each on 16 vCPUs (AMD EPYC, Intel Xeon)."]}